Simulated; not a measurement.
{"formula": "Ca7NbSi4O17F", "space_group": "Pc", "property": "point defect", "of": {"defect": "F vacancy"}, "method": {"name": "HSE06 supercell at one k-point, with the atoms held where r²SCAN left them after a search in PBEsol, and corrected for its size", "program": "VASP 6.6.1, with our DFT code for the band gap and the permittivities, and pydefect 0.10.1 for the correction", "known_error": "Seven anion vacancies' levels were 0.5 eV from measured ones on average."}, "notes": ["Charges from +1 to −1 were calculated, in a supercell of 120 atoms whose images lie 10.9 Å apart. There, at one mean-value k-point, away from Γ, VASP relaxed six defect structures with PBEsol, and then, with r²SCAN, the best at each charge that the defect held. A relaxation stops, often at its first step in the second functional, once it is predicted to gain under 4 meV more in the first or 8 meV in the second, and that gain is counted. One that runs out of steps may have up to 50 meV left. The size correction (after Kumagai and Oba) uses a static permittivity of 9.5 to 13.3 by axis.", "In such a compound of Nb, HSE06's gap may be too wide as well as too narrow, and the levels' depths err with it.", "The remaining notes are on the crystal's structure and ground state.", "In a wide-gap oxide of Ti, V, Nb, Ta, Mo or W, the gap in r²SCAN is typically 0 to 15% below the measured edge of absorption, by our tests."], "structure": {"cell": {"a": 7.382, "b": 10.436, "c": 10.824, "beta": 109.7}, "sites": [["Ca", "2a", 0, 0.1197, 0], ["Ca", "2a", 0.1358, 0.3345, 0.7345], ["Ca", "2a", 0.2054, 0.1479, 0.3773], ["Ca", "2a", 0.3299, 0.3643, 0.152], ["Ca", "2a", 0.5132, 0.1294, 0.9783], ["Ca", "2a", 0.647, 0.3466, 0.7478], ["Ca", "2a", 0.7135, 0.1677, 0.3908], ["Nb", "2a", 0.8258, 0.3603, 0.1271], ["Si", "2a", 0.0321, 0.4321, 0.4495], ["Si", "2a", 0.3347, 0.0535, 0.6924], ["Si", "2a", 0.4492, 0.4458, 0.4323], ["Si", "2a", 0.8959, 0.0581, 0.7018], ["O", "2a", 0.0158, 0.2805, 0.4687], ["O", "2a", 0.0565, 0.2629, 0.1862], ["O", "2a", 0.1131, 0.0306, 0.6942], ["O", "2a", 0.2602, 0.4733, 0.4776], ["O", "2a", 0.3155, 0.002, 0.5481], ["O", "2a", 0.3912, 0.2021, 0.727], ["O", "2a", 0.4181, 0.4694, 0.8011], ["O", "2a", 0.4561, 0.0348, 0.3138], ["O", "2a", 0.4541, 0.2974, 0.3941], ["O", "2a", 0.6244, 0.4877, 0.5627], ["O", "2a", 0.6418, 0.271, 0.1788], ["O", "2a", 0.7518, 0.2797, 0.9635], ["O", "2a", 0.7622, 0.0058, 0.5608], ["O", "2a", 0.8745, 0.2091, 0.7253], ["O", "2a", 0.9067, 0.4871, 0.3052], ["O", "2a", 0.9031, 0.0236, 0.3302], ["O", "2a", 1.0053, 0.4953, 0.0756], ["F", "2a", 0.233, 0.2528, 0.9564]], "relaxed_in": "r²SCAN", "starting_structure": "a measured one from the Crystallography Open Database"}, "values": {"host_band_gap_eV": 5.59, "transition_levels": [{"charges": "+1/0", "above_valence_band_eV": 4.6, "below_conduction_band_eV": 0.99}]}, "ground_state": {"method": "r²SCAN", "program": "our DFT code", "energy_above_hull_meV_per_atom": 0, "magnetic_order": "none"}, "notes_on_the_results": {"notes": ["VASP then ran HSE06 on two of the defect's structures and on the perfect cell, with the atoms held. Those are the states that were stable in r²SCAN or might become so, and the hybrid hasn't tested any other charge. The valence-band top is the perfect cell's highest level, moved by r²SCAN's step from its k-point to the true top, and the gap of 5.6 eV is HSE06's by our DFT code.", "As the Fermi level rises through the gap, the defect's charge goes from +1 to 0. (+1/0) lies 4.60 eV above the valence-band top and 0.99 eV below the conduction-band bottom. No negative state was found to be stable in the gap.", "Counting from the valence-band top, the study from r²SCAN's energies, in the same gap, has (+1/0) at 4.50 eV.", "At a charge of +1, its 4 nearest Ca (at first 2.31 to 2.42 Å away) move about 0.15 Å outwards. At a charge of 0, with one unpaired electron and 60% of the atoms' spin on four Ca, its 4 nearest Ca (at first 2.31 to 2.42 Å away) move about 0.05 Å outwards."]}, "run_times": {"this_property": ["Our DFT code, r²SCAN single point (60 atoms, 20 k-points): 20 s on 16 vCPUs (AMD EPYC).", "Our DFT code, HSE06 single point with band energies (60 atoms, 6 k-points, bands at 3 k-points): 11 min on 16 vCPUs (AMD EPYC).", "Our DFT code, r²SCAN single point with band energies (60 atoms, 36 k-points, bands at 4 k-points): 36 s on 16 vCPUs (AMD EPYC).", "Our DFT code, r²SCAN DFPT Γ-point phonons, permittivity and Born charges with their ground state (60 atoms, 20 k-points, further k-points of its own for the field's response): 9.6 min on 16 vCPUs (AMD EPYC).", "pydefect, finite-size charge corrections, 6 runs: 3 to 4 s each on 4 vCPUs (AMD EPYC), summing to 19 s.", "Its runs, timed or not, include those on the perfect crystal, and the semilocal search for the defect's structures."]}}